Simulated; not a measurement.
{"material": "amorphous Si₈₁Al₁₉ oxide", "family": "silicate glasses and oxynitrides", "design": {"base": "Si", "second": "Al", "second_percent": 19, "third": null, "third_percent": 0, "fourth": null, "fourth_percent": 0, "nitrogen": 0}, "nominal_atomic_percent": {"Al": 6.54, "O": 65.58, "Si": 27.88}, "method": "The learned potential PET-MAD-S 1.6 cooled 6 melts of about 99 atoms (starting temperature 3800 to 4400 K) at 83 to 97 K/ps, with its pressure corrected to DFT's, to 45% of their starting temperature, and then to 300 K in a few ps. r²SCAN+rVV10 then relaxed each glass's atoms and volume at 0 K. Springs kept the hot anions from pairing. So fast a quench leaves more disorder than a real glass has, and the composition may really crystallise or unmix. VASP then calculated the cells in r²SCAN+rVV10 at one k-point, without spin. A cell counts as relaxed if no force is over 0.15 eV/Å. A learned potential proposes how the ions follow a strain or a field, and directions in which it slides are pinned. That can leave one cell's modulus a fifth too high. The moduli are Voigt's averages, an upper bound. Neighbours are counted within 1.32 times the cation's usual distance to its three nearest anions, and their means are over the cations. The mean bond length averages each kind of bond's median. The formation energy is from the elements' crystals and molecules, whose runs had their own cutoff and k-meshes, with no correction. The electrons' responses are plain r²SCAN's. The spectrum is of independent electrons on a finer mesh, with the empty bands raised by HSE06's shift. Tauc's line is fitted where α is 30,000 to 200,000 per cm, and no gap is given where it ends well below the cells' lowest transitions. The index is at 633 nm, from ε∞ in a finite field, with that spectrum's dispersion.", "check_against_measurements": {"summary": "Against measurements on dense films and bulk glasses of oxides and oxynitrides, this method's mean error, and its root-mean-square error in a change, were: density 1% low and 5% (45 cases); Young's modulus 18% low and 21% (29 cases); index 1% high and 3% (34 cases); dielectric constant κ 3% low and 37% (76 cases); Tauc gap 13% low and 23% (31 cases, and 1 with no value). Over amorphous materials of all sorts, they were 1% high and 2% for 50 bond lengths, and 1% high and 13% for 53 coordination numbers. No formation energy or thermal conductivity was compared.", "properties": {"density": {"bar": "met", "least_change_taken_as_resolved": "12%"}, "Young's modulus": {"bar": "missed, with an error in a change of 21% (23% among films), against a bar of 11% and 64% for predicting no change", "least_change_taken_as_resolved": "26%"}, "refractive index": {"bar": "missed, with an error in a change of 4.1% among films, against a bar of 3.5% and 19% for predicting no change", "least_change_taken_as_resolved": "7%"}, "dielectric constant κ": {"bar": "missed, with an error in a change of 37% (45% among films), against a bar of 15% and 90% for predicting no change", "least_change_taken_as_resolved": "45%"}, "Tauc gap": {"bar": "missed, with an error in a change of 23%, against a bar of 9% and 39% for predicting no change", "least_change_taken_as_resolved": "26%"}, "mean bond length": {"bar": "missed, with an error in a change of 2.7% among films, against a bar of 2% and 22% for predicting no change", "least_change_taken_as_resolved": "4%"}, "mean coordination number": {"bar": "missed, with an error in a change of 13% (15% among films), against a bar of 10% and 69% for predicting no change", "least_change_taken_as_resolved": "17%"}}}, "density_g_per_cm3": {"mean": 2.299, "standard_error": 0.017, "cells": 6}, "youngs_modulus_gpa": {"mean": 73.914, "standard_error": 1.685, "cells": 6}, "refractive_index": {"mean": 1.484, "standard_error": 0.003, "cells": 4}, "static_dielectric_constant": {"mean": 4.17, "standard_error": 0.027, "cells": 4}, "tauc_gap_ev": {"mean": 7.013, "standard_error": 0.154, "cells": 4}, "mean_coordination": {"mean": 4.0, "standard_error": 0.023, "cells": 6}, "mean_bond_length_angstrom": {"mean": 1.64, "standard_error": 0.002, "cells": 6}, "formation_energy_ev_per_atom": {"mean": -2.993, "standard_error": 0.008, "cells": 6}, "reuss_lower_bound_on_youngs_modulus_gpa": 66.334, "neighbours": {"Al": {"O": {"number": 3.947, "median_distance_angstrom": 1.736}}, "O": {"Al": {"number": 0.386, "median_distance_angstrom": 1.736}, "Si": {"number": 1.712, "median_distance_angstrom": 1.619}}, "Si": {"O": {"number": 4.012, "median_distance_angstrom": 1.619}}}, "spectrum": {"note": "Near and below the gap it includes the defect states that so fast a quench leaves.", "photon_energy_ev": [6.0, 6.5, 7.0, 7.5, 8.0, 8.5, 9.0, 9.5, 10.0], "epsilon_2": [0.0, 0.003, 0.017, 0.051, 0.144, 0.276, 0.436, 0.656, 0.833]}, "notes_on_the_results": {"remarks": ["HSE06's highest filled and lowest empty levels at Γ, which may be a defect's, lie 6.14, 6.68, 6.16, 6.24 eV apart in the cells. It puts the six levels on each side of the gap 1.14 eV further apart, on average, than r²SCAN does.", "Tauc's line is fitted to the cells' mean r²SCAN spectrum of independent electrons, raised by that much, where α is 30,000 to 200,000 cm⁻¹. α first reaches 10,000 cm⁻¹ at 7.45 eV and 100,000 cm⁻¹ at 8.90 eV.", "The cells' own indices are 1.479, 1.487, 1.490, 1.479, and those cells' mean density is 2.286 g/cm³."]}, "run_times": ["melt and quench on the learned potential PET-MAD-S 1.6, 2 runs (96 to 99 atoms): 3,146 to 7,463 s each on 4 vCPUs (AMD EPYC, Intel Xeon).", "r²SCAN+rVV10 relaxation in VASP, 6 runs (96 to 104 atoms): 223 to 570 s each on 16 vCPUs (AMD EPYC, Intel Xeon).", "r²SCAN response to a field in VASP, 4 runs (96 to 104 atoms): 794 to 1,587 s each on 16 vCPUs (AMD EPYC, Intel Xeon).", "r²SCAN+rVV10 force constants in VASP, 4 runs (96 to 104 atoms): 397 to 493 s each on 16 vCPUs (AMD EPYC, Intel Xeon).", "r²SCAN+rVV10 elastic constants in VASP, 6 runs (96 to 104 atoms): 778 to 1,236 s each on 16 vCPUs (AMD EPYC, Intel Xeon).", "HSE06 levels in VASP, 4 runs (96 to 104 atoms): 113 to 127 s each on 16 vCPUs (AMD EPYC, Intel Xeon).", "r²SCAN optical spectrum in VASP, 4 runs (96 to 104 atoms): 377 to 621 s each on 16 vCPUs (AMD EPYC, Intel Xeon).", "r²SCAN response to a field in VASP (again, by damped steps, as the Born charges had missed their sum rule), 3 runs (96 to 104 atoms): 963 to 1,888 s each on 16 vCPUs (AMD EPYC, Intel Xeon).", "melt and quench on the learned potential PET-MAD-S 1.6 (with VASP's single points, to correct its pressure), 4 runs (96 to 104 atoms): 5,120 to 9,640 s each on 4 vCPUs (AMD EPYC)."]}